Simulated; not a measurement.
{"film": "amorphous Zr₂Al₂O₇", "gas": "HF", "bond": "Al–O", "reaction": "Al–O + HF → Al–F + H–O", "method": "Plane-wave PAW DFT in VASP 6.6.1, at Γ, in fixed periodic cells with one molecule and no spin. The learned potential PET-MAD, with D3(BJ), proposed paths from each bond's roomiest sides, chose the bonds that DFT repeats, and chose the optimiser's steps. r²SCAN+rVV10 converged every minimum and saddle on its own forces at 400 eV, and relaxed down both sides of each saddle. Vibrations, and the energies that an outcome or a doubt quotes, are also at those settings. The other energies are single points at those structures, at 600 eV and with harder PAW datasets for most non-metals, in r²SCAN+rVV10, r²SCAN, rev-vdW-DF2 and PBE0-D3(BJ), of which the last three may prefer other structures. The top and the products were also tried as a triplet and with opposed spins, in r²SCAN+rVV10.", "cells": "The film is modelled by 6 periodic cells, with no surface, which were chosen from 8 for a low energy and a wide gap. First the learned potential PET-MAD-S 1.6 quenched them from the melt at a median of about 60 K/ps, with springs to keep hot anions from pairing. r²SCAN, in an earlier build of our DFT code, then aged each by keeping whichever of over 100 local disturbances lowered it, and r²SCAN+rVV10 relaxed it to zero stress. This record uses 3 of them, with their atoms relaxed again in VASP.", "atoms_in_a_cell": {"Al": 20, "O": 70, "Zr": 20}, "check_against_measurements": "These reactions missed our check against the literature, which is thin, and covers only H₂O and H₂ at Si–O, Ge–O, Si–Si and Si–N. With zero-point energies, r²SCAN+rVV10's lowest energies of reaction were 0.5 to 1.6 eV under four measured enthalpies, in silica, a sodium silicate and amorphous silicon, with one sign right. That mean error of 1.1 eV, or 530% of their size, misses both our first mark of 35% and the looser 0.3 eV that replaced it. Looking afterwards, we found each measured value between our lowest and typical ones, so these quickly made cells' most strained bonds are probably weaker than those that such measurements see. Only two of three measured orders were right, as H₂ came out harder to free from silicon than from its nitride. Two barriers met their mark of 25% on average, which says little: H₂'s release from silicon was 36% too high, and SiO₂'s typical barrier for H₂O matched a value that a model only extrapolates from the growth of cracks.", "known_errors": "In 14 such reactions of small molecules, all four functionals put the top too low against CCSD(T), by 0.16 to 0.23 eV on average (12 to 18%). So their agreement doesn't bound the error, and a rate may be 10³ to 10⁴ times too high at 25 °C, though tunnelling would raise the true one. Their energies of reaction were 0.03 to 0.05 eV off (4 to 8%). At 26 bonds in films, none of them a sulphide or selenide, our second DFT code agreed in r²SCAN+rVV10 to about 0.01 eV (1 to 2%). So did a 2×2×2 mesh, but for In₂O₃ and silicon's Si–Si, where it was 0.05 to 0.08 eV higher (3 to 13%). The search can miss the molecule's lowest pose near a bond, which leaves a barrier too low. The rest is by the learned potential. In a cell twice as wide, tops moved by 0.05 eV on average (3%) and products by 0.08 eV (13%), mostly down. The choice of random bonds leaves a typical value unsure by about 0.2 eV (11% of a top, and 27% of an energy of reaction), and a lowest value depends on these cells' few most strained bonds. The search is less sure in a film with a metal. In three of six such cases, twice the effort found a top or products 0.3 to 0.4 eV lower (about half the lowest values' mean size). It moved medians by up to 0.4 eV (45% of their mean size) for H₂O, and by up to 1.9 eV (160%) for HBr in Al₂O₃, so a large molecule's typical values in a dense film mean little.", "definitions": "The molecule H–Y splits across one of the film's bonds M–X, to give M–Y and X–H. Here M is Al, X is O, and Y is the molecule's F. At a metal, Y usually ends among several cations, of which M is only one and needn't be the nearest, so a film's different bonds can give much the same products. Energies over the free gas include the strain of making room in a cell of fixed volume, which a surface would spare, and which can outweigh the bonds' own energies in a dense film or for a large molecule. The molecule reacts alone, inside the film. A second molecule, a surface, a charge or a radical can lower the barrier greatly. Other reactions, as where H goes to an atom that isn't bonded to M, weren't searched, and may be easier or end lower. These products too may lie lower once they have moved further apart. The top is the path's highest saddle, and the barrier counts from the lowest minimum found before it, which is usually the intact molecule near the bond or bound to M. Its way through the film to that minimum isn't included, and may be the slower step. The potential also proposed other forms of the molecule and of the products near the path's two ends, and the ways between those and the path weren't followed. The energy of reaction is that of the products' lowest form found. Where the film relaxed lower once the gas was taken away, energies count from that. Rates are for one bond, by harmonic transition-state theory, with no tunnelling or back reaction. Only the molecule, M, X and X's own H vibrate, none more softly than 60 cm⁻¹. A prefactor goes with the barrier as given, and so holds the zero-point term. The rate at 1 bar is the rate once there times the chance that a molecule is there, in equilibrium with an ideal gas, and free energies have each gas at 1 bar. The film needn't last at these temperatures.", "search": "The cells have 289 such bonds. The potential searched 24 at random, and 24 more whose tops or products were their cell's lowest in a quicker look at the rest. At the random ones it found the molecule splitting at another bond first at 9, the molecule falling apart once it was put there at 8, products that didn't last at 5, no path at 1 and a saddle at 1. Those counts aren't DFT's.", "summary_eV": {"the lowest top over the free gas": {"note": "Of the 7 bonds studied, the molecule falls apart with no barrier once it's put there at 4, splits at another bond first at 2 and falls apart from a start with the bond already open at 1. The lowest start from which it falls apart lies about 0.2 eV over the free gas, in r²SCAN+rVV10. By the potential, the molecule splits at another bond first at 9 of 24 random bonds, so it may have easier ways to react."}, "the barrier at the bond with the lowest top": {"note": "Of the 7 bonds studied, the molecule falls apart with no barrier once it's put there at 4, splits at another bond first at 2 and falls apart from a start with the bond already open at 1. By the potential, the molecule splits at another bond first at 9 of 24 random bonds, so it may have easier ways to react."}, "the lowest energy of reaction": {"r²SCAN+rVV10": -1.34, "r²SCAN": -1.14, "rev-vdW-DF2": -1.05, "PBE0-D3(BJ)": -1.17, "note": "M and X stay bonded."}, "a typical top over the free gas": {"note": "Of the 3 typical bonds studied, the molecule falls apart with no barrier once it's put there at 2 and falls apart from a start with the bond already open at 1."}, "a typical barrier": {"note": "None is given at a metal, where it would mostly measure dragging a bound molecule from another cation to a crowded bond."}, "a typical energy of reaction": {"r²SCAN+rVV10": -0.51, "r²SCAN": -0.31, "rev-vdW-DF2": -0.11, "PBE0-D3(BJ)": -0.36, "note": "It's over 3 bonds. The potential found a path of this reaction's own at only 9 of 24 random bonds. M and X stay bonded at 2 of them. A doubt at one of them: With the gas taken from the path's start, the film relaxes to a form 0.21 eV over its first, so energies over the bare film may be too high by as much."}}, "methods_agree_on": {"the sign of the lowest energy of reaction": true, "the sign of a typical energy of reaction": true, "the order of their energies of reaction": false}, "bonds": [{"cell": 1, "atoms_M_and_X": [3, 88], "chosen_for": "a low top", "outcome": "Once put beside the bond, the molecule falls apart with no barrier. It was let go from a structure that the potential had relaxed with the molecule held together, which is no minimum, and which r²SCAN+rVV10 at 400 eV puts about 0.2 eV over the free gas. The products' lowest form is 0.15 eV under the path's own end. M and X stay bonded in the products.", "over_the_free_gas_and_the_bare_film_eV": {"products": {"r²SCAN+rVV10": -1.3, "r²SCAN": -1.08, "rev-vdW-DF2": -0.98, "PBE0-D3(BJ)": -1.08}}, "r²SCAN+rVV10": {"zero-point_energies_to_add_eV": {"products": 0.12}, "bare_film": {"M's_neighbours_Å": "O 1.77, O 1.84, O 1.84, O 1.84, O 1.94", "X's_neighbours_Å": "Al 1.84, Al 1.91, Zr 2.12", "angles_at_X_from_M_degrees": [99, 106], "distances_Å": {"M–X": 1.84}, "Bader_charges": {"M": 2.51, "X": -1.54}, "gap_at_Γ_eV": {"r²SCAN+rVV10": 4.29, "PBE0-D3(BJ)": 6.2}}, "products": {"distances_Å": {"M–X": 1.95, "M–Y": 2.02, "Y–H": 3.35, "X–H": 0.98}, "Bader_charges": {"M": 2.53, "X": -1.45, "Y": -0.84, "H": 0.64}, "Y's_neighbours_Å": "Al 2.02, Zr 2.28, Zr 2.31", "other_bonds_changed": {"made": {"O–Zr": 1, "Zr–F(Y)": 2}}, "gap_at_Γ_eV": {"r²SCAN+rVV10": 4.41, "PBE0-D3(BJ)": 6.35}}, "atoms_about_M_in_the_products_Å": "Al(M) 0.00 0.00 0.00; O -0.01 -0.67 -1.69; O -1.48 -0.91 0.61; O -1.06 1.52 -0.16; O 1.84 0.50 -0.41; O(X) 0.96 -1.40 0.97; F(Y) 0.42 0.81 1.80; H(H) 1.17 -2.09 0.30; Al 2.79 -0.62 0.72; Zr -0.31 2.88 1.21; O 2.57 -1.88 -0.84; Zr -0.62 -2.48 2.11; O 1.62 2.91 0.65; O -1.87 0.71 2.86; O -0.94 -3.50 0.22; O 3.30 0.68 2.09; Zr -0.09 0.50 4.03; O 1.73 -0.73 3.88; O -0.32 2.94 3.19; O 3.47 -1.98 1.73; O 1.72 -4.32 0.29; O 1.10 -3.46 2.93; Al 2.90 -3.58 -0.79", "rates": {"25 °C": {"free_energy_of_reaction_eV": -0.76}, "400 °C": {"free_energy_of_reaction_eV": -0.16}, "900 °C": {"free_energy_of_reaction_eV": 0.61}}}}, {"cell": 1, "atoms_M_and_X": [8, 28], "chosen_for": "being typical", "outcome": "Once put beside the bond, the molecule falls apart with no barrier. It was let go from a structure that the potential had relaxed with the molecule held together, which is no minimum, and which r²SCAN+rVV10 at 400 eV puts about 1.8 eV over the free gas. M and X stay bonded in the products.", "over_the_free_gas_and_the_bare_film_eV": {"products": {"r²SCAN+rVV10": -0.56, "r²SCAN": -0.34, "rev-vdW-DF2": -0.23, "PBE0-D3(BJ)": -0.35}}, "r²SCAN+rVV10": {"zero-point_energies_to_add_eV": {"products": 0.12}, "bare_film": {"M's_neighbours_Å": "O 1.84, O 1.85, O 1.86, O 1.94, O 1.97, O 2.02", "X's_neighbours_Å": "Al 1.74, Al 1.85, Zr 2.18", "angles_at_X_from_M_degrees": [111, 114], "distances_Å": {"M–X": 1.85}, "Bader_charges": {"M": 2.52, "X": -1.57}, "gap_at_Γ_eV": {"r²SCAN+rVV10": 4.29, "PBE0-D3(BJ)": 6.2}}, "products": {"distances_Å": {"M–X": 1.94, "M–Y": 1.86, "Y–H": 2.29, "X–H": 1.01}, "Bader_charges": {"M": 2.52, "X": -1.5, "Y": -0.86, "H": 0.64}, "Y's_neighbours_Å": "Al 1.86, Zr 2.35, Zr 2.37", "other_bonds_changed": {"made": {"Al–O": 1, "O–Zr": 3, "Zr–F(Y)": 2}, "parted": {"Al–O": 1, "Al(M)–O": 1, "O–Zr": 1}}, "gap_at_Γ_eV": {"r²SCAN+rVV10": 4.02, "PBE0-D3(BJ)": 5.95}}, "atoms_about_M_in_the_products_Å": "Al(M) 0.00 0.00 0.00; O 0.47 -1.58 0.78; O -1.00 -0.89 -1.28; F(Y) 0.93 1.09 1.18; O 1.47 -0.48 -1.09; O(X) -0.53 1.67 -0.83; O -1.73 0.18 0.95; H(H) -0.14 2.45 -0.31; Al -2.47 -1.10 -0.13; Al 0.35 2.04 -2.45; O 2.01 1.94 -1.84; O -0.61 1.48 3.05; Zr -2.78 2.04 -0.16; O 3.26 1.29 0.29; O 2.50 -1.07 2.30; O -0.67 0.95 -3.37; O -1.49 3.19 1.24; O 0.68 3.72 0.09; Zr 0.52 3.14 2.26; Zr 3.04 0.93 2.26; Zr 2.73 3.18 -0.33; O 1.82 2.09 3.64; O -0.21 3.75 -2.66; O 2.59 3.43 1.69; Zr -0.04 5.17 -1.10", "rates": {"25 °C": {"free_energy_of_reaction_eV": -0.01}, "400 °C": {"free_energy_of_reaction_eV": 0.6}, "900 °C": {"free_energy_of_reaction_eV": 1.39}}}}, {"cell": 2, "atoms_M_and_X": [4, 50], "chosen_for": "being typical", "no_result": "r²SCAN+rVV10 gave no result here. The products fell back."}, {"cell": 2, "atoms_M_and_X": [5, 46], "chosen_for": "being typical", "outcome": "Once put beside the bond, the molecule falls apart with no barrier. It was let go from a structure that the potential had relaxed with the molecule held together, which is no minimum, and which r²SCAN+rVV10 at 400 eV puts about 1.0 eV over the free gas. M and X stay bonded in the products.", "over_the_free_gas_and_the_bare_film_eV": {"products": {"r²SCAN+rVV10": -0.44, "r²SCAN": -0.25, "rev-vdW-DF2": 0.07, "PBE0-D3(BJ)": -0.33}}, "r²SCAN+rVV10": {"zero-point_energies_to_add_eV": {"products": 0.16}, "bare_film": {"M's_neighbours_Å": "O 1.78, O 1.82, O 1.87, O 1.96, O 1.96", "X's_neighbours_Å": "Al 1.78, Al 1.81, Zr 2.21", "angles_at_X_from_M_degrees": [95, 136], "distances_Å": {"M–X": 1.78}, "Bader_charges": {"M": 2.5, "X": -1.57}, "gap_at_Γ_eV": {"r²SCAN+rVV10": 4.17, "PBE0-D3(BJ)": 6.1}}, "products": {"distances_Å": {"M–X": 1.87, "M–Y": 1.75, "Y–H": 1.92, "X–H": 0.98}, "Bader_charges": {"M": 2.5, "X": -1.5, "Y": -0.9, "H": 0.66}, "Y's_neighbours_Å": "Al 1.75, Al 1.84", "other_bonds_changed": {"made": {"Al–F(Y)": 1, "Al–O": 1}, "parted": {"Al(M)–O": 1, "Al–O": 1}}, "gap_at_Γ_eV": {"r²SCAN+rVV10": 4.01, "PBE0-D3(BJ)": 5.93}}, "atoms_about_M_in_the_products_Å": "Al(M) 0.00 0.00 0.00; O 1.67 0.40 -0.35; F(Y) -0.54 0.62 -1.55; O -0.12 -0.55 1.72; O(X) -1.07 1.45 0.51; O -1.12 -1.47 -0.30; H(H) -1.23 1.92 -0.33; Zr -2.53 -0.24 1.46; O 1.75 -2.25 0.92; O -3.24 0.06 -0.46; O -1.61 1.25 2.86; O 0.99 0.76 -3.29; Al -1.27 2.80 1.73; Al -0.90 0.88 -3.34; O 0.96 3.26 -1.23; O -1.43 -0.86 -3.24; O -2.44 1.79 -2.46; Al 1.33 2.52 -2.81; O -1.35 3.83 0.18; Al -3.69 1.56 -1.28; O -0.39 2.63 -3.61; Al 0.12 4.59 -0.38; O -4.05 2.71 -0.03", "rates": {"25 °C": {"free_energy_of_reaction_eV": 0.15}, "400 °C": {"free_energy_of_reaction_eV": 0.77}, "900 °C": {"free_energy_of_reaction_eV": 1.57}}}, "doubts": ["Some of these results are doubtful; see the notes after them."], "notes_on_the_results": {"doubts": ["With the gas taken from the path's start, the film relaxes to a form 0.21 eV over its first, so energies over the bare film may be too high by as much."]}}, {"cell": 2, "atoms_M_and_X": [8, 75], "chosen_for": "a low top", "outcome": "Once put beside the bond, the molecule falls apart with no barrier. It was let go from a structure that the potential had relaxed with the molecule held together, which is no minimum, and which r²SCAN+rVV10 at 400 eV puts about 0.3 eV over the free gas. M and X stay bonded in the products.", "over_the_free_gas_and_the_bare_film_eV": {"products": {"r²SCAN+rVV10": -1.06, "r²SCAN": -0.86, "rev-vdW-DF2": -0.7, "PBE0-D3(BJ)": -1.04}}, "r²SCAN+rVV10": {"zero-point_energies_to_add_eV": {"products": 0.12}, "bare_film": {"M's_neighbours_Å": "O 1.73, O 1.75, O 1.78, O 1.79", "X's_neighbours_Å": "Al 1.75, Al 1.79, Zr 2.45", "angles_at_X_from_M_degrees": [108, 112], "distances_Å": {"M–X": 1.75}, "Bader_charges": {"M": 2.48, "X": -1.62}, "gap_at_Γ_eV": {"r²SCAN+rVV10": 4.17, "PBE0-D3(BJ)": 6.1}}, "products": {"distances_Å": {"M–X": 1.83, "M–Y": 2.32, "Y–H": 1.89, "X–H": 0.97}, "Bader_charges": {"M": 2.52, "X": -1.48, "Y": -0.88, "H": 0.64}, "Y's_neighbours_Å": "Al 1.85, Al 2.32, Zr 2.44", "other_bonds_changed": {"made": {"Al–O": 1, "Al(M)–O": 1, "Al–F(Y)": 1, "Zr–F(Y)": 1}, "parted": {"Al–O": 2, "O(X)–Zr": 1}}, "gap_at_Γ_eV": {"r²SCAN+rVV10": 4.25, "PBE0-D3(BJ)": 6.2}}, "atoms_about_M_in_the_products_Å": "Al(M) 0.00 0.00 0.00; O -1.51 -0.86 0.29; O(X) -0.39 1.28 -1.25; O 1.24 -0.55 1.24; O 0.83 -1.35 -0.98; O -0.61 1.18 1.51; H(H) 0.39 1.86 -1.31; F(Y) 1.44 1.80 0.26; Zr 0.92 0.59 2.84; Zr -0.31 3.15 1.29; Al -1.21 1.56 -2.92; O -1.02 -0.03 -3.61; O -2.74 2.10 -2.16; Al 2.67 3.14 -0.09; O 1.72 3.56 -1.53; O 2.80 1.62 2.75; O 0.18 2.50 -3.43; O 3.96 2.01 -0.19; O 1.79 3.92 1.28; Al 1.91 2.87 -3.23", "rates": {"25 °C": {"free_energy_of_reaction_eV": -0.52}, "400 °C": {"free_energy_of_reaction_eV": 0.06}, "900 °C": {"free_energy_of_reaction_eV": 0.81}}}}, {"cell": 2, "atoms_M_and_X": [20, 36], "chosen_for": "low products", "outcome": "By the potential, the molecule splits at another bond first, so only these products are given, as DFT relaxed them from the potential's. M and X stay bonded in the products.", "over_the_free_gas_and_the_bare_film_eV": {"products": {"r²SCAN+rVV10": -1.34, "r²SCAN": -1.14, "rev-vdW-DF2": -1.05, "PBE0-D3(BJ)": -1.17}}, "r²SCAN+rVV10": {"zero-point_energies_to_add_eV": {"products": 0.13}, "bare_film": {"M's_neighbours_Å": "O 1.76, O 1.77, O 1.78, O 1.79", "X's_neighbours_Å": "Al 1.76, Al 1.84, Al 2.00", "angles_at_X_from_M_degrees": [116, 141], "distances_Å": {"M–X": 1.76}, "Bader_charges": {"M": 2.48, "X": -1.66}, "gap_at_Γ_eV": {"r²SCAN+rVV10": 4.17, "PBE0-D3(BJ)": 6.1}}, "products": {"distances_Å": {"M–X": 1.9, "M–Y": 1.76, "Y–H": 2.39, "X–H": 1.0}, "Bader_charges": {"M": 2.51, "X": -1.53, "Y": -0.91, "H": 0.64}, "Y's_neighbours_Å": "Al 1.76, Al 1.97", "other_bonds_changed": {"made": {"Al–O": 1, "Al–F(Y)": 1, "O–Zr": 1}, "parted": {"Al–O": 1, "O–Zr": 1}}, "gap_at_Γ_eV": {"r²SCAN+rVV10": 4.18, "PBE0-D3(BJ)": 6.12}}, "atoms_about_M_in_the_products_Å": "Al(M) 0.00 0.00 0.00; F(Y) -1.29 -1.02 0.64; O 1.60 0.65 0.38; O -0.68 0.24 -1.64; O -0.87 1.40 0.95; O(X) 0.88 -1.65 -0.31; H(H) 0.20 -2.17 -0.83; O 0.73 -0.28 2.69; Al -2.24 1.02 -1.41; Al 0.08 1.41 2.60; O 1.79 -0.57 -2.61; O -3.28 0.62 -0.05; Al 2.23 -2.15 -1.67; Al -3.25 -1.21 0.70; Al 1.41 -3.10 1.02; O -0.27 -3.26 -1.98; O 2.96 -1.90 1.50; O -3.16 -1.89 -1.09; O -0.34 -3.79 0.65; O -3.33 -0.34 2.27; O -2.62 -2.84 1.33; O 3.69 -1.35 -1.10; Al -1.13 -3.25 2.30; Zr -2.11 -3.60 -0.56; O 2.02 -3.73 -0.68; Al 0.59 -4.78 -1.32", "rates": {"25 °C": {"free_energy_of_reaction_eV": -0.78}, "400 °C": {"free_energy_of_reaction_eV": -0.18}, "900 °C": {"free_energy_of_reaction_eV": 0.61}}}}, {"cell": 3, "atoms_M_and_X": [15, 33], "chosen_for": "being typical", "outcome": "With the bond already open, the molecule falls apart. It was let go from a structure that the potential had relaxed with the molecule held together, which is no minimum, and which r²SCAN+rVV10 at 400 eV puts about 1.9 eV over the free gas. The products' lowest form is 0.26 eV under the path's own end.", "over_the_free_gas_and_the_bare_film_eV": {"products": {"r²SCAN+rVV10": -0.53, "r²SCAN": -0.32, "rev-vdW-DF2": -0.17, "PBE0-D3(BJ)": -0.41}}, "r²SCAN+rVV10": {"zero-point_energies_to_add_eV": {"products": 0.14}, "bare_film": {"M's_neighbours_Å": "O 1.83, O 1.92, O 1.93, O 2.00, O 2.00, O 2.06", "X's_neighbours_Å": "Al 1.81, Al 2.00, Zr 2.12", "angles_at_X_from_M_degrees": [98, 126], "distances_Å": {"M–X": 2.0}, "Bader_charges": {"M": 2.52, "X": -1.55}, "gap_at_Γ_eV": {"r²SCAN+rVV10": 3.92, "PBE0-D3(BJ)": 5.81}}, "products": {"distances_Å": {"M–X": 2.5, "M–Y": 1.81, "Y–H": 3.24, "X–H": 0.98}, "Bader_charges": {"M": 2.52, "X": -1.44, "Y": -0.85, "H": 0.62}, "Y's_neighbours_Å": "Al 1.81, Zr 2.20, Zr 2.40", "other_bonds_changed": {"made": {"Al–O": 2, "O–Zr": 1, "Zr–F(Y)": 2}, "parted": {"Al(M)–O": 1, "O–Zr": 2}}, "gap_at_Γ_eV": {"r²SCAN+rVV10": 3.89, "PBE0-D3(BJ)": 5.85}}, "atoms_about_M_in_the_products_Å": "Al(M) 0.00 0.00 0.00; O -0.23 1.72 0.34; F(Y) 1.66 0.00 0.72; O -0.84 -1.09 1.25; O -1.32 -0.55 -1.21; O 0.99 0.26 -1.60; O(X) 1.24 -2.10 -0.53; Al -0.16 -0.50 -2.84; Al -2.57 0.70 -1.37; H(H) 1.33 -2.37 -1.47; Zr 3.00 -0.53 -0.94; O 1.46 1.11 2.83; O 2.22 -1.91 2.26; Al 0.64 -3.64 0.21; O -1.15 -3.59 -0.03; O 3.27 1.80 -1.01; Zr 3.12 -0.10 2.61; O 1.08 -1.51 -3.63; O 4.05 -0.36 0.85; O 3.25 -2.14 -2.24; O 0.82 -4.73 -1.25; O 2.22 -4.52 0.76; O 1.49 -4.05 -3.90", "rates": {"25 °C": {"free_energy_of_reaction_eV": 0.04}, "400 °C": {"free_energy_of_reaction_eV": 0.64}, "900 °C": {"free_energy_of_reaction_eV": 1.43}}}}, {"cell": 3, "atoms_M_and_X": [16, 57], "chosen_for": "a low top", "outcome": "By DFT, the molecule splits at another bond first, so only these products are given, as DFT relaxed them from the potential's. M and X stay bonded in the products.", "over_the_free_gas_and_the_bare_film_eV": {"products": {"r²SCAN+rVV10": -0.96, "r²SCAN": -0.75, "rev-vdW-DF2": -0.69, "PBE0-D3(BJ)": -0.81}}, "r²SCAN+rVV10": {"zero-point_energies_to_add_eV": {"products": 0.12}, "bare_film": {"M's_neighbours_Å": "O 1.74, O 1.75, O 1.78, O 1.79", "X's_neighbours_Å": "Al 1.74, Al 1.85, Zr 2.15", "angles_at_X_from_M_degrees": [115, 129], "distances_Å": {"M–X": 1.74}, "Bader_charges": {"M": 2.48, "X": -1.58}, "gap_at_Γ_eV": {"r²SCAN+rVV10": 3.92, "PBE0-D3(BJ)": 5.81}}, "products": {"distances_Å": {"M–X": 1.89, "M–Y": 1.8, "Y–H": 2.26, "X–H": 1.0}, "Bader_charges": {"M": 2.51, "X": -1.49, "Y": -0.87, "H": 0.65}, "Y's_neighbours_Å": "Al 1.80, Zr 2.47", "other_bonds_changed": {"made": {"Zr–F(Y)": 1}}, "gap_at_Γ_eV": {"r²SCAN+rVV10": 3.89, "PBE0-D3(BJ)": 5.78}}, "atoms_about_M_in_the_products_Å": "Al(M) 0.00 0.00 0.00; O 0.68 1.23 -1.05; F(Y) -0.72 -1.64 0.14; O -0.51 0.75 1.61; O -1.69 0.38 -0.65; O(X) 1.48 -0.84 0.81; H(H) 1.05 -1.39 1.53; Zr -2.60 -0.30 1.03; Zr -1.20 1.98 -1.90; O 1.13 -1.85 -2.09; O 2.94 1.42 0.55; Al 2.91 0.06 1.65; Zr 2.57 -2.36 -0.55; O -1.95 -1.84 2.31; O 1.88 0.42 3.20; O -2.13 -2.00 -2.33; O 0.80 -2.04 3.33; O -3.60 -1.77 -0.05; Al -2.72 -3.08 -0.98; O 2.19 -3.51 1.12; O 4.00 -1.30 1.00; Al 2.12 -3.39 2.92; O 3.18 -1.98 3.50", "rates": {"25 °C": {"free_energy_of_reaction_eV": -0.42}, "400 °C": {"free_energy_of_reaction_eV": 0.17}, "900 °C": {"free_energy_of_reaction_eV": 0.94}}}}], "run_times": ["r²SCAN+rVV10 relaxation of the film alone, in VASP, 3 runs (110 atoms): 172 to 228 s each on 16 vCPUs (AMD EPYC, Intel Xeon).", "a search for the reaction's paths with the learned potential PET-MAD and D3(BJ), 3 runs (112 atoms): 6,092 to 9,931 s each on 8 vCPUs (AMD EPYC).", "r²SCAN+rVV10 search for the saddle and its two sides, in VASP, with the learned potential PET-MAD choosing the steps, 7 runs (112 atoms): 625 to 2,125 s each on 16 vCPUs (AMD EPYC, Intel Xeon).", "r²SCAN+rVV10 relaxation of the products, in VASP, with the learned potential PET-MAD choosing the steps, 8 runs (112 atoms): 174 to 417 s each on 16 vCPUs (AMD EPYC, Intel Xeon).", "single points in r²SCAN+rVV10, then rev-vdW-DF2, then r²SCAN, then PBE0-D3(BJ), in VASP, 11 runs (2 to 112 atoms): 238 to 4,509 s each on 16 vCPUs (AMD EPYC, Intel Xeon).", "r²SCAN+rVV10 vibrations of the reacting atoms, by finite differences, in VASP, 14 runs (110 to 112 atoms): 609 to 3,490 s each on 16 vCPUs (AMD EPYC, Intel Xeon).", "r²SCAN+rVV10 single points with no spin, opposed spins and as a triplet, in VASP, 7 runs (112 atoms): 612 to 1,665 s each on 16 vCPUs (AMD EPYC, Intel Xeon).", "r²SCAN+rVV10 relaxation of the film once the gas is taken out, in VASP, with the learned potential PET-MAD choosing the steps, 7 runs (110 atoms): 239 to 932 s each on 16 vCPUs (AMD EPYC, Intel Xeon).", "r²SCAN+rVV10 relaxation and vibrations of the free gas, in VASP (2 atoms): 341 s on 16 vCPUs (Intel Xeon)."]}